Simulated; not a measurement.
{"material": "amorphous SiO₂/largely crystalline HfO₂ with an oxide layer of 75% La and 25% Ac", "family": "dipole layers between amorphous silica and largely crystalline hafnia", "design": {"dopant": "Ac", "codopant": "La", "share": 75}, "added_cations_1e14_per_cm2": {"Ac": 1.81, "La": 5.44}, "method": "Learned potentials made this structure. NEP89 quenched the two films, and PET-MAD relaxed them, and then, with every mass set to 25 u, melted the middle of the stack at 5000 K, held it at 3200 K for 4.5 ps, cooled it to 1400 K in 9 ps and then to 100 K, and relaxed it. r²SCAN at 500 eV (PAW, Γ point, dipole correction) then relaxed it for up to 12 steps, towards 0.12 eV/Å. Atoms tagged 0 stayed where the potentials put them, and those tagged 2 moved as one body. The undoped stacks' and crystalline oxides' values were calculated beforehand in the DFT code, with the same PAW files. A threshold shift is the vacuum step of a blank, which is the same stack with a layer of HfO₂, less this stack's.", "check_against_measurements": "This method missed its check: for six elements, differences between mean shifts were 0.32 V off, where 0.25 was allowed and predicting no change gives 0.44. That supports a large change's direction, and not its size. The other quantities are unchecked. No measured shift was compared for Ac.", "limits": "There is no silicon channel, gate metal or fixed charge, and the layer was put at the interface by hand. The potentials have no explicit long-range electrostatics. PET-MAD's energies favour large dipoles more than r²SCAN's do, so it probably exaggerates differences between layers. The slab's free faces can set its gap. The melt's height is fixed by an assumed volume for each oxide, which the added thickness mostly repeats.", "note": "This is one small glass. Its step scatters from glass to glass by 0.6 to 1.2 V, depending on the layer, so only the mean of many is a prediction. A state's shares are as the DFT code divides it among the atoms, and another division would give other shares.", "zero_of_the_shifts": "The blank only adds HfO₂ to HfO₂, which should shift nothing, yet its vacuum step lies 0.26 ± 0.05 V from that of the stack with no layer, for an unknown cause. So the zero of these shifts is unsure by about that much, and those from the blank were mostly more negative than the measured ones.", "threshold_shift_of_all_cells_V": {"mean": -0.598, "standard_error": 0.068, "cells": 128, "mean_from_the_stack_with_no_layer": -0.333}, "r2SCAN": {"vacuum_step_hafnia_less_silica_eV": -0.204, "slab_gap_eV": 4.082, "highest_filled_state_shares": {"O": 0.94, "Si": 0.0, "Hf": 0.03, "La": 0.01, "Ac": 0.01}, "lowest_empty_state_shares": {"O": 0.66, "Si": 0.17, "Hf": 0.02, "La": 0.1, "Ac": 0.05}, "threshold_shift_V": -1.486, "largest_force_left_eV_per_angstrom": 0.081, "dopants": {"Ac": {"effective_coordination_number": 4.95, "oxygen_bond_angstrom": 2.463, "share_of_its_oxygens_on_Si": 0.27, "share_of_its_oxygens_on_Hf": 0.64}, "La": {"effective_coordination_number": 5.23, "oxygen_bond_angstrom": 2.424, "share_of_its_oxygens_on_Si": 0.35, "share_of_its_oxygens_on_Hf": 0.61}}, "Si_O_Si_bridges": 44, "oxygens_on_one_Si": 8, "O_O_bonds": 0}, "structure_from_the_learned_potentials": {"cell_angstrom": [10.5, 10.5, 30.0], "elements": "O O O O O O O O O Si O O Si Si O Si Si Si O O O O O O O Si O O O O O Si O O O O O O O O O O Si Si Si O Si O O O Si O O O Si Si O O Si Si Si O Si O Si Si O O Si O Si Si O Hf O O O O O O O Hf Hf O O O Hf Hf O Hf O O O Hf Hf O Hf O O O Hf O O O O O O Hf O O O O Hf O O Hf O Hf Hf O O O O Hf O Hf O O O O O Hf O Hf Hf O Hf Hf O Hf O Hf O O La O O O Ac O La La La O La O O O La O O O Ac O", "tags": "10010001001010111010110111011000110111100011001000000010111011111011000022212112122111212112221111111212121121222111112212211211122222122122212211111111111111111111", "positions_angstrom": [[2.965, 5.938, 12.322], [7.977, 2.748, 7.095], [0.426, 9.484, 7.677], [2.169, 9.895, 14.284], [2.584, 2.646, 5.968], [4.185, 0.449, 6.429], [9.515, 9.741, 5.491], [1.578, 5.72, 10.118], [2.039, 4.202, 7.994], [7.746, 1.691, 8.291], [8.908, 8.294, 12.133], [6.371, 1.012, 7.834], [3.137, 1.855, 9.363], [0.568, 9.525, 6.051], [0.432, 6.436, 12.576], [5.09, 4.459, 9.63], [1.512, 5.578, 11.736], [9.56, 9.828, 8.465], [6.214, 10.028, 10.697], [1.297, 8.131, 5.554], [8.46, 6.178, 10.381], [3.933, 0.58, 9.988], [8.597, 4.931, 5.854], [6.557, 7.462, 11.672], [7.646, 2.154, 9.856], [1.033, 2.537, 11.682], [0.085, 3.268, 6.466], [8.704, 8.631, 17.452], [5.084, 4.582, 11.266], [8.351, 9.051, 7.71], [9.152, 0.88, 8.295], [5.559, 10.349, 7.087], [10.11, 4.781, 14.625], [8.4, 5.964, 13.009], [2.138, 6.81, 7.729], [2.071, 2.309, 10.475], [9.804, 9.257, 9.92], [3.947, 3.648, 13.406], [1.202, 4.052, 12.195], [9.245, 4.48, 8.438], [2.243, 1.184, 8.12], [7.773, 6.522, 7.805], [8.078, 6.938, 11.766], [9.837, 6.151, 13.806], [9.147, 3.828, 6.929], [1.614, 5.299, 5.671], [4.336, 5.076, 12.714], [8.038, 7.598, 5.468], [1.598, 0.23, 5.718], [6.657, 4.666, 9.064], [1.607, 3.85, 6.476], [4.051, 5.562, 8.987], [10.165, 6.702, 6.834], [6.602, 9.758, 5.947], [8.465, 1.878, 11.252], [1.216, 6.734, 6.394], [1.42, 1.658, 13.0], [0.583, 9.844, 12.12], [4.836, 9.763, 9.812], [2.69, 1.112, 6.55], [5.713, 8.822, 11.745], [9.798, 7.37, 14.872], [9.642, 9.57, 11.478], [4.341, 8.563, 10.814], [0.945, 0.109, 13.552], [8.066, 5.465, 8.985], [4.345, 2.996, 9.246], [10.006, 2.403, 11.171], [8.619, 6.443, 6.432], [5.19, 9.317, 8.319], [2.451, 5.576, 8.742], [8.099, 9.102, 6.098], [5.724, 3.908, 22.715], [4.255, 7.408, 24.102], [2.959, 2.161, 24.477], [5.762, 3.736, 18.857], [5.401, 9.158, 24.528], [5.397, 9.552, 13.13], [3.145, 3.266, 17.102], [8.254, 3.909, 22.525], [6.243, 1.912, 14.88], [6.841, 5.658, 23.006], [1.59, 2.161, 23.002], [6.477, 8.107, 15.376], [1.121, 5.66, 20.943], [3.93, 6.797, 19.103], [1.591, 9.16, 23.0], [3.304, 5.261, 17.842], [0.152, 2.158, 24.529], [5.276, 0.418, 20.516], [6.316, 0.353, 18.822], [2.96, 9.163, 24.475], [2.958, 5.664, 24.476], [4.254, 0.408, 24.105], [0.027, 4.002, 20.419], [4.848, 5.484, 16.676], [4.856, 3.688, 20.646], [0.08, 2.522, 16.175], [8.037, 3.444, 17.299], [6.19, 5.576, 20.726], [7.856, 9.473, 19.06], [3.004, 7.41, 22.518], [6.614, 9.219, 20.918], [5.399, 5.657, 24.527], [3.166, 4.142, 19.573], [8.209, 5.661, 24.481], [1.159, 0.611, 18.82], [9.471, 2.173, 17.887], [0.474, 3.91, 22.716], [1.289, 9.126, 20.866], [0.475, 7.41, 22.714], [0.153, 9.16, 24.528], [9.505, 7.409, 24.108], [9.048, 0.675, 19.236], [0.905, 2.162, 20.926], [7.557, 4.696, 18.978], [4.081, 8.187, 16.602], [5.925, 7.124, 16.952], [4.253, 3.907, 24.106], [8.255, 0.41, 22.523], [3.84, 1.879, 20.337], [8.211, 2.161, 24.482], [8.256, 7.408, 22.523], [2.501, 2.223, 18.797], [4.122, 9.251, 20.297], [6.842, 2.16, 23.007], [8.803, 3.264, 19.715], [9.305, 8.956, 20.373], [6.26, 2.202, 21.003], [3.004, 0.41, 22.519], [5.726, 0.41, 22.715], [9.507, 0.408, 24.106], [0.476, 0.41, 22.711], [1.59, 5.661, 23.002], [5.25, 7.555, 20.397], [5.401, 2.158, 24.532], [6.842, 9.159, 23.005], [0.088, 0.239, 20.478], [5.728, 7.408, 22.714], [9.504, 3.909, 24.109], [8.21, 9.162, 24.48], [0.08, 7.369, 20.412], [3.002, 3.91, 22.521], [0.152, 5.66, 24.53], [8.397, 9.388, 15.321], [8.612, 0.305, 11.622], [7.6, 2.503, 12.451], [10.012, 0.374, 14.265], [2.745, 9.134, 18.322], [7.595, 5.993, 17.47], [1.786, 3.69, 15.229], [5.707, 1.989, 17.164], [9.964, 6.433, 17.099], [0.665, 3.43, 18.625], [3.937, 8.082, 14.407], [3.718, 0.851, 17.896], [0.819, 7.551, 18.621], [6.335, 7.981, 18.773], [8.653, 2.576, 14.816], [9.34, 5.807, 19.662], [8.327, 0.975, 16.559], [1.786, 5.626, 16.598], [5.323, 1.732, 12.864], [5.044, 6.144, 13.638]]}, "structure_after_r2SCAN": {"cell_angstrom": [10.5, 10.5, 30.0], "elements": "O O O O O O O O O Si O O Si Si O Si Si Si O O O O O O O Si O O O O O Si O O O O O O O O O O Si Si Si O Si O O O Si O O O Si Si O O Si Si Si O Si O Si Si O O Si O Si Si O Hf O O O O O O O Hf Hf O O O Hf Hf O Hf O O O Hf Hf O Hf O O O Hf O O O O O O Hf O O O O Hf O O Hf O Hf Hf O O O O Hf O Hf O O O O O Hf O Hf Hf O Hf Hf O Hf O Hf O O La O O O Ac O La La La O La O O O La O O O Ac O", "tags": "10010001001010111010110111011000110111100011001000000010111011111011000022212112122111212112221111111212121121222111112212211211122222122122212211111111111111111111", "positions_angstrom": [[3.042, 5.849, 12.302], [7.977, 2.748, 7.095], [0.426, 9.484, 7.677], [2.367, 9.791, 14.071], [2.584, 2.646, 5.968], [4.185, 0.449, 6.429], [9.515, 9.741, 5.491], [1.597, 5.696, 10.118], [2.039, 4.202, 7.994], [7.746, 1.691, 8.291], [8.971, 8.264, 12.152], [6.371, 1.012, 7.834], [3.193, 1.844, 9.332], [0.568, 9.525, 6.051], [0.482, 6.338, 12.543], [5.091, 4.437, 9.592], [1.584, 5.501, 11.731], [9.56, 9.828, 8.465], [6.304, 10.009, 10.644], [1.297, 8.131, 5.554], [8.529, 6.155, 10.365], [4.003, 0.584, 9.963], [8.597, 4.931, 5.854], [6.643, 7.409, 11.609], [7.667, 2.146, 9.855], [1.094, 2.48, 11.637], [0.085, 3.268, 6.466], [9.037, 8.28, 17.378], [5.096, 4.467, 11.222], [8.351, 9.051, 7.71], [9.152, 0.88, 8.295], [5.559, 10.349, 7.087], [10.212, 4.555, 14.538], [8.473, 5.894, 12.992], [2.138, 6.81, 7.729], [2.18, 2.305, 10.469], [9.762, 9.184, 9.889], [4.006, 3.533, 13.373], [1.279, 3.975, 12.179], [9.245, 4.48, 8.438], [2.243, 1.184, 8.12], [7.773, 6.522, 7.805], [8.164, 6.892, 11.769], [9.93, 5.953, 13.773], [9.147, 3.828, 6.929], [1.614, 5.299, 5.671], [4.392, 4.957, 12.683], [8.038, 7.598, 5.468], [1.598, 0.23, 5.718], [6.657, 4.666, 9.064], [1.607, 3.85, 6.476], [4.051, 5.562, 8.987], [10.165, 6.702, 6.834], [6.602, 9.758, 5.947], [8.571, 1.872, 11.21], [1.216, 6.734, 6.394], [1.409, 1.565, 12.943], [0.7, 9.765, 11.955], [4.889, 9.757, 9.822], [2.69, 1.112, 6.55], [5.847, 8.795, 11.705], [9.971, 7.138, 14.865], [9.698, 9.527, 11.453], [4.422, 8.568, 10.841], [1.075, -0.047, 13.424], [8.066, 5.465, 8.985], [4.375, 2.986, 9.122], [10.11, 2.361, 11.016], [8.619, 6.443, 6.432], [5.19, 9.317, 8.319], [2.451, 5.576, 8.742], [8.099, 9.102, 6.098], [6.171, 3.457, 22.613], [4.702, 6.958, 24.0], [3.406, 1.71, 24.375], [6.116, 3.314, 18.788], [5.848, 8.707, 24.426], [5.628, 9.491, 13.117], [3.391, 2.877, 16.989], [8.701, 3.459, 22.423], [6.48, 1.656, 14.827], [7.288, 5.207, 22.904], [2.037, 1.71, 22.9], [6.615, 7.852, 15.378], [1.469, 5.206, 20.853], [4.32, 6.33, 19.047], [2.038, 8.709, 22.898], [3.586, 4.848, 17.753], [0.599, 1.707, 24.427], [5.63, -0.018, 20.48], [6.624, -0.061, 18.769], [3.407, 8.712, 24.373], [3.405, 5.213, 24.374], [4.701, -0.043, 24.003], [0.349, 3.553, 20.361], [5.162, 5.01, 16.637], [5.209, 3.234, 20.556], [0.3, 2.158, 16.086], [8.402, 3.145, 17.2], [6.608, 5.144, 20.638], [8.189, 9.091, 18.992], [3.451, 6.959, 22.416], [7.02, 8.78, 20.834], [5.846, 5.206, 24.426], [3.518, 3.691, 19.472], [8.656, 5.21, 24.38], [1.479, 0.172, 18.754], [9.746, 1.793, 17.828], [0.921, 3.46, 22.614], [1.649, 8.684, 20.78], [0.922, 6.96, 22.613], [0.6, 8.709, 24.426], [9.952, 6.959, 24.006], [9.379, 0.281, 19.192], [1.271, 1.725, 20.845], [7.88, 4.33, 18.904], [4.232, 7.639, 16.554], [6.14, 6.719, 16.897], [4.7, 3.456, 24.004], [8.702, -0.041, 22.421], [4.216, 1.43, 20.196], [8.658, 1.711, 24.381], [8.703, 6.958, 22.422], [2.818, 1.794, 18.684], [4.501, 8.797, 20.298], [7.289, 1.709, 22.906], [9.113, 2.864, 19.628], [9.662, 8.535, 20.273], [6.62, 1.757, 20.93], [3.451, -0.041, 22.417], [6.173, -0.041, 22.614], [9.954, -0.043, 24.004], [0.923, -0.041, 22.61], [2.037, 5.21, 22.9], [5.632, 7.122, 20.318], [5.848, 1.708, 24.43], [7.289, 8.708, 22.903], [0.425, -0.199, 20.406], [6.175, 6.958, 22.613], [9.951, 3.458, 24.007], [8.657, 8.711, 24.379], [0.39, 6.916, 20.371], [3.449, 3.459, 22.419], [0.598, 5.209, 24.428], [8.579, 9.106, 15.287], [8.705, 0.295, 11.588], [7.791, 2.527, 12.438], [10.14, 0.081, 14.161], [3.032, 8.69, 18.381], [7.85, 5.649, 17.409], [1.978, 3.38, 15.154], [5.988, 1.59, 17.119], [10.214, 6.101, 17.036], [0.973, 2.978, 18.568], [4.193, 7.964, 14.389], [3.998, 0.432, 17.749], [1.122, 7.088, 18.581], [6.63, 7.622, 18.668], [8.828, 2.35, 14.807], [9.646, 5.405, 19.603], [8.51, 0.639, 16.558], [2.028, 5.222, 16.532], [5.511, 1.653, 12.809], [5.175, 6.001, 13.569]]}, "run_times": ["melt and quench of 2 cells with the learned potential PET-MAD, 64 runs (164 atoms): 1,995 to 6,386 s each on 4 vCPUs (AMD EPYC, Intel Xeon).", "r²SCAN relaxation, 128 runs (164 atoms): 280 to 3,078 s each on 16 vCPUs (AMD EPYC, Intel Xeon).", "HSE06 single point, 4 runs (164 atoms): 790 to 1,304 s each on 16 vCPUs (AMD EPYC, Intel Xeon)."]}